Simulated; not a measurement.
{"formula": "BaCu2SiSeS3", "space_group": "P1", "property": "Raman spectrum", "method": {"name": "harmonic modes at Γ, from force constants, Born charges and Raman tensors by perturbation theory in r²SCAN, with Placzek's formula for a powder's areas at 532 nm and 300 K, off resonance", "program": "The DFT code, with our own scripts for the modes, their symmetries and their areas", "known_error": "In our tests on 40 insulators, half of 110 measured Raman lines were met within 1.4%, and nine in ten within 7%; the line of largest area was the one that is measured strongest in 8 of 10 crystals (whose spectra we took from memory), and no efficiency was set against a measured one."}, "notes": ["Strongest means of largest area. Widths aren't calculated, and a narrow line may stand taller.", "Only a few kinds of bond are examined in naming a mode's motion, so it may also stretch others.", "Copper's filled 3d levels lie too high in r²SCAN, which often makes the gap far too narrow, so the electrons' response may be several times too large.", "Stability away from Γ wasn't calculated.", "The remaining notes are on the crystal's structure and ground state.", "r²SCAN puts Cu's and Ag's filled d levels too high, so such a compound's gap is typically 0.6 to 1.1 eV too narrow, and can close."], "caution": "Some of these results are doubtful; see the notes after them.", "structure": {"cell": {"a": 6.054, "b": 6.127, "c": 6.465, "alpha": 62.36, "beta": 80.13, "gamma": 60.09}, "sites": [["Ba", "1a", 0, 0, 0], ["Cu", "1a", 0.2113, 0.6539, 0.5994], ["Cu", "1a", 0.763, 0.4903, 0.3891], ["Si", "1a", 0.4966, 0.017, 0.4874], ["Se", "1a", 0.5123, 0.6314, 0.8092], ["S", "1a", 0.1663, 0.3917, 0.4798], ["S", "1a", 0.4911, 0.9528, 0.1918], ["S", "1a", 0.8251, 0.0584, 0.5011]], "relaxed_in": "r²SCAN", "starting_structure": "a calculated one from the Open Quantum Materials Database"}, "values": {"lines_allowed_by_symmetry": 21, "strongest_line_cm-1": 342, "strongest_line_percent_of_area": 32, "strongest_line_efficiency_1e-9_per_cm_per_sr": 840, "total_efficiency_1e-9_per_cm_per_sr": 2700, "lines": [{"frequency_cm-1": 42, "symmetry": "A", "area_percent_of_strongest": null, "kinetic_energy_and_motion": "Ba 41%, Cu 39%"}, {"frequency_cm-1": 47, "symmetry": "A", "area_percent_of_strongest": null, "kinetic_energy_and_motion": "Cu 42%, Ba 23%, Se 23%"}, {"frequency_cm-1": 68, "symmetry": "A", "area_percent_of_strongest": 28, "kinetic_energy_and_motion": "Cu 82%"}, {"frequency_cm-1": 83, "symmetry": "A", "area_percent_of_strongest": 28, "kinetic_energy_and_motion": "Cu 73%"}, {"frequency_cm-1": 85, "symmetry": "A", "area_percent_of_strongest": 15, "kinetic_energy_and_motion": "Cu 62%, Ba 24%"}, {"frequency_cm-1": 100, "symmetry": "A", "area_percent_of_strongest": 2, "kinetic_energy_and_motion": "Ba 50%, Se 17%"}, {"frequency_cm-1": 128, "symmetry": "A", "area_percent_of_strongest": 11, "kinetic_energy_and_motion": "Cu 48%, S 21%, Se 15%"}, {"frequency_cm-1": 134, "symmetry": "A", "area_percent_of_strongest": 2, "kinetic_energy_and_motion": "S 60%, Ba 18%, Se 15%"}, {"frequency_cm-1": 146, "symmetry": "A", "area_percent_of_strongest": 1, "kinetic_energy_and_motion": "S 38%, Se 28%, Ba 19%"}, {"frequency_cm-1": 172, "symmetry": "A", "area_percent_of_strongest": 7, "kinetic_energy_and_motion": "S 52%, Se 31%"}, {"frequency_cm-1": 177, "symmetry": "A", "area_percent_of_strongest": 2, "kinetic_energy_and_motion": "S 58%, Cu 19%"}, {"frequency_cm-1": 200, "symmetry": "A", "area_percent_of_strongest": 8, "kinetic_energy_and_motion": "Cu 44%, Se 39%, S 16%"}, {"frequency_cm-1": 203, "symmetry": "A", "area_percent_of_strongest": 7, "kinetic_energy_and_motion": "S 53%, Si 22%"}, {"frequency_cm-1": 236, "symmetry": "A", "area_percent_of_strongest": 8, "kinetic_energy_and_motion": "S 64%"}, {"frequency_cm-1": 277, "symmetry": "A", "area_percent_of_strongest": 3, "kinetic_energy_and_motion": "S 87%; stretches Cu–S"}, {"frequency_cm-1": 321, "symmetry": "A", "area_percent_of_strongest": 42, "kinetic_energy_and_motion": "S 79%; stretches Cu–S"}, {"frequency_cm-1": 332, "symmetry": "A", "area_percent_of_strongest": 25, "kinetic_energy_and_motion": "S 73%; stretches Cu–S"}, {"frequency_cm-1": 342, "symmetry": "A", "area_percent_of_strongest": 100, "kinetic_energy_and_motion": "S 63%, Si 22%"}, {"frequency_cm-1": 451, "symmetry": "A", "area_percent_of_strongest": 24, "kinetic_energy_and_motion": "Si 58%, S 38%; stretches Si–S"}, {"frequency_cm-1": 490, "symmetry": "A", "area_percent_of_strongest": 3, "kinetic_energy_and_motion": "Si 56%, S 44%; stretches Si–S"}, {"frequency_cm-1": 509, "symmetry": "A", "area_percent_of_strongest": 3, "kinetic_energy_and_motion": "Si 60%, S 40%; stretches Si–S"}], "optical_modes_by_where_symmetry_allows_them": {"Raman and infrared": "21A"}, "mean_electronic_permittivity": 5.78}, "ground_state": {"method": "r²SCAN", "program": "dft", "energy_above_hull_meV_per_atom": 36, "magnetic_order": "none"}, "notes_on_the_results": {"notes": ["Its lines under 50 cm⁻¹ aren't counted among the strongest, in the shares or in the efficiencies. They lie close to the laser's own line, and their areas go nearly as the inverse square of an unsure frequency. As calculated, and in percent of the strongest line above 50 cm⁻¹, those areas are 36 at 42 and 33 at 47 cm⁻¹.", "In the vibration at 342 cm⁻¹, with the largest move of an atom taken as 0.1 Å, the first-order changes of length include +0.04 to +0.05 Å for Si–S (2.13 to 2.15 Å long), −0.10 to +0.02 Å for Cu–S (2.22 to 2.32 Å long, and changing most at 2.30), +0.14 Å for Si–Se (2.28 Å long), +0.03 Å for Cu–Se (2.37 Å long), −0.04 to 0.00 Å for Ba–S (3.22 to 3.44 Å long, and changing most at 3.37) and −0.03 to 0.00 Å for Ba–Se (3.24 to 3.26 Å long).", "For the three strongest lines above 50 cm⁻¹, the sites with at least 15% of the kinetic energy are: S3 (27%), S1 (23%) and Si (22%) in the A line at 342 cm⁻¹; S3 (42%) and S1 (31%) in the A line at 321 cm⁻¹; Cu2 (61%) in the A line at 83 cm⁻¹. An element's sites are numbered in the structure's order.", "With a least direct gap of only 1.90 eV in r²SCAN, the Raman strengths are rough, and in our test a gap of 1.2 eV gave ZnO the wrong strongest line. They grow fast as a gap narrows, so any error in the gap shows in them, and a laser of 2.33 eV that is near the real gap, or above it, gives other strengths, by resonance.", "Polar modes are given at their transverse frequencies, with only the Raman area that is scattered within about 15 cm⁻¹ of those. Their longitudinal and oblique waves scatter at other frequencies, up to 533 cm⁻¹, and are left out of the lines, the total and the shares.", "The remaining notes are on the crystal's structure and ground state.", "The crystal's relaxation moved far from the starting structure."]}, "run_times": {"this_property": ["r²SCAN DFPT Γ-point phonons, permittivity and Born charges with their ground state (8 atoms, 100 k-points, further k-points of its own for the field's response): 78 s on 16 vCPUs (Intel Xeon).", "r²SCAN DFPT Raman tensors and χ⁽²⁾ with their ground state (8 atoms, 4×4×4 k-mesh, 180-point k-mesh for the density and further k-points of its own for the field's response): 4.7 min on 16 vCPUs (Intel Xeon).", "Together these used 95 vCPU-minutes."]}}